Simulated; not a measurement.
{"formula": "Zr2Co3Si4", "space_group": "Cmce", "property": "plasma frequency and Fermi velocity", "method": {"name": "r²SCAN", "program": "The DFT code and BoltzTraP2 26.3.1", "known_error": "In our tests on 28 metals, its plasma frequencies missed the measured ones by 13% in the median and were mostly too high, most of all in the magnets Fe and FeSn, at 1.7 and 2.6 times the measured."}, "notes": ["BoltzTraP2 interpolated the bands from 1112 irreducible k-points. The sums over the Fermi surface are at 300 K, without spin–orbit coupling. The plasma frequency is Drude's, unscreened. All electrons are taken to have one mean free path λ, which isn't calculated. Correlations that make electrons heavier are left out.", "The remaining notes are on the crystal's structure and ground state.", "r²SCAN puts the magnetic metals Cr, Fe and Co too low in energy beside many of their compounds, so one that has been made can seem unstable, most of all where that element is among its competing phases."], "structure": {"cell": {"a": 5.179, "b": 13.657, "c": 6.763}, "sites": [["Zr", "8f", 0, 0.1059, 0.4007], ["Co", "4a", 0, 0, 0], ["Co", "8e", 0.25, 0.2695, 0.25], ["Si", "8e", 0.25, 0.4374, 0.25], ["Si", "8f", 0, 0.1807, 0.0189]], "relaxed_in": "r²SCAN", "starting_structure": "a calculated one from the Alexandria database"}, "values": {"plasma_frequency_eV": 2.9, "rms_fermi_velocity_1e5_m_per_s": 3.11, "resistivity_times_mean_free_path_1e-16_ohm_m2": 20.9, "lowest_plasma_frequency_eV": 2.31, "highest_plasma_frequency_eV": 3.76, "resistivity_times_mean_free_path_along_best_axis_1e-16_ohm_m2": 13.9, "resistivity_times_mean_free_path_along_worst_axis_1e-16_ohm_m2": 30.7}, "ground_state": {"method": "r²SCAN", "program": "dft", "energy_above_hull_meV_per_atom": 21, "magnetic_order": "none"}, "notes_on_the_results": {"notes": ["The plasma frequency is 3.76 eV along c, 2.40 along b and 2.31 along a, with a root mean square of 2.90. On their own k-mesh, these sums have 0.44 states per eV and atom at the Fermi level.", "The resistivity times λ is 13.9 × 10⁻¹⁶ Ω m² along c, 25.8 along a and 30.7 along b, with a harmonic mean of 20.9."]}, "run_times": {"this_property": ["r²SCAN single point with band energies, 8 runs (18 atoms, 192 k-points): from 10 s (bands at 70 k-points) to 32 s (bands at 556 k-points) on 16 vCPUs (AMD EPYC), summing to 3.1 min.", "BoltzTraP2, band interpolation and Boltzmann transport, 4 runs (18 atoms): from 3 s (8 bands, 70 irreducible k-points) to 7 s (9 bands, 1,112 irreducible k-points) on 4 vCPUs (Intel Xeon), summing to 17 s.", "Together these used 51 vCPU-minutes."]}}